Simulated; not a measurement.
{"step": "AlBr2I* → AlBr2* + I*", "face": "Al₃Ti(110)", "about": "Part of a network of reactions for the thermal atomic layer deposition of Al3Ti on itself. The slab was cut from the crystal at rev-vdW-DF2's lattice (a = 3.833, c = 8.610 Å), and is 8.1 Å thick, with its lowest 57% of atoms held and Al outermost. In rev-vdW-DF2 it had the lowest surface energy of 23 endings of 9 low-index faces that aren't polar, each in its smallest cell, at chemical potentials midway between those of the film's equilibria with its two neighbouring solids. In rev-vdW-DF2's tests of this slab with Cl, CO and an adatom, a finer k-mesh than the energies' moved an energy of adsorption by up to 0.03 eV (1.9%), a wider cell (where the site was the same) by 0.007 eV (0.5%), and more held layers by 0.07 eV (4.5%), where the percentages are of those energies' mean size.", "method": "Plane-wave PAW DFT in our DFT code. rev-vdW-DF2 made the structures and vibrations, from starts that learned potentials proposed, and r²SCAN+rVV10, optB88-vdW and RPBE are single points on those structures. optB88-vdW is close kin to rev-vdW-DF2, so their agreement shows little, and RPBE has no dispersion, so it binds large fragments too weakly. A star marks what is adsorbed. Each fragment is alone in its cell on a clean face, where a film that grows is crowded and rough. Energies are electronic, with no zero-point energy unless they say so. The slab is Al66Ti18, with its lowest 48 atoms held, in a cell of 1.40 nm² by 25 Å, with a dipole correction. Its k-mesh is 2×2 shifted for structures and 3×3 shifted for energies, which are extrapolated from a Gaussian smearing of 0.2 eV. Each energy had a search for lower electronic states. rev-vdW-DF2's also tested for a magnet, and the other methods have spin only where it found one. Wavenumbers are with the slab held still, so by the reduced mass the stretch of a bond to one of its atoms is too low, by up to about half where that atom is much the lighter. Reactants and products are each at their lowest found, and apart, from runs that aren't among those timed here. Free molecules and solids were relaxed in rev-vdW-DF2 too, in cells and meshes of their own, and each method has one cutoff for them and the slab. Atoms count as bonded within 1.22 times the sum of their covalent radii plus 0.1 Å, and hollows of different stacking aren't told apart.", "search": "The learned potential PET-MAD began 18 scans and 40 guesses with the bonds half made, and refined the lowest, which it also tried at 24 other places. Another learned potential climbed from 32 copies of the lowest tops. DFT tried 1 of the lowest paths, and a lower one may exist. Moves between sites and conformers are taken to be faster than the step. One calculator jumped between all these structures, which is the likely cause of any warning on its trajectory's energy.", "known_errors": ["Against 15 barriers of small molecules on Ru, Rh, Ir and NiAl, derived from measurements (three are those of functionals that match molecular beams, one of them RPBE), the mean absolute error was 0.41 eV (46% of the mean size) in rev-vdW-DF2, 0.50 (55%) in r²SCAN+rVV10, 0.35 (39%) in optB88-vdW and 0.16 (18%) in RPBE. On average rev-vdW-DF2 put the 7 from the gas 0.56 eV (77%) too low, the 5 splittings on the surface 0.29 eV (31%) too low and the 3 recombinations 0.28 eV (22%) too high. In rev-vdW-DF2, 29 differences between them of over 0.2 eV (0.87 on average) were 58% off, and 86% had the right sign. So rev-vdW-DF2 missed our pass mark (0.2 eV and 25%, with differences under 50% off and 85% right in sign). RPBE met it. Trends between faces are barely tested. No measured case had a halogen, a precursor or a large ligand, or was on Mo or a silicide.", "In all 26 whole reactions that were checked against tabulated enthalpies (of metal halides, carbonyls and RuO₄), all four methods put the way from the gaseous precursor to the film too far uphill, by a mean 1.6 to 1.9 eV a molecule (47% to 57% of the mean size). Their spread doesn't show this error, and how it's shared among the steps is unknown.", "A random 162 steps were searched again on PET-MAD alone, about three times as hard and from another seed. In rev-vdW-DF2 its top was over 0.1 eV lower (about 14% of a typical barrier) in 24, and that much higher in 11. Only 10 of the lower ones were converged saddles that lead to the products, and those were at most 0.5 eV lower.", "As a test of the program alone, VASP made r²SCAN+rVV10 single points on the same structures for 1099 steps of smaller fragments without spin. Its barriers differed from our DFT code's by a mean 0.004 eV (0.6% of their mean size), and by at most 0.03."], "outcome": "In DFT a rough band between a minimum of the reactants and one of the products showed no saddle above both, so the top is the highest minimum on it.", "top_above_the_reactants_eV": {"rev-vdW-DF2": 0.03, "r²SCAN+rVV10": 0.04, "optB88-vdW": 0.05, "RPBE": 0.04, "range": "0.02 eV, of values near zero (0.02 eV without RPBE)"}, "top_above_the_free_molecule_eV": {"rev-vdW-DF2": -2.25, "r²SCAN+rVV10": -2.3, "optB88-vdW": -2.21, "RPBE": -1.26, "range": "1.04 eV, 52% of their mean size (0.09 eV without RPBE)", "signs": "agree"}, "reaction_energy_eV": {"rev-vdW-DF2": 0.0, "r²SCAN+rVV10": -0.02, "optB88-vdW": 0.01, "RPBE": -0.09, "range": "0.10 eV, of values near zero (0.03 eV without RPBE)", "signs": "too near zero to tell"}, "rates": {"about": "By transition-state theory, at kT/h over the highest in free energy of the top and the two sides, with no tunnelling, diffusion or count of equivalent paths. Where two fragments meet, a constant is per site, and is to be multiplied by both coverages. The adsorbate's atoms vibrate harmonically on a rigid slab, with imaginary modes and those under 50 cm⁻¹ raised to that, which understates the entropy of what is loosely bound.", "°C": [200, 300, 400], "forward": {"rev-vdW-DF2_zero_point_change_to_the_top_eV": 0.0, "rev-vdW-DF2_prefactor_over_the_top_at_300_°C_per_s": "1.8e+13", "log10_rate_constant_per_s": {"rev-vdW-DF2": [12.9, 13.0, 13.1], "r²SCAN+rVV10": [12.8, 13.0, 13.1], "optB88-vdW": [12.6, 12.8, 12.9], "RPBE": [12.7, 12.9, 13.0], "range": [0.3, 0.2, 0.2], "range_without_RPBE": [0.3, 0.2, 0.2]}}, "backward": {"rev-vdW-DF2_zero_point_change_to_the_top_eV": 0.0, "rev-vdW-DF2_prefactor_over_the_top_at_300_°C_per_s": "7.9e+12", "log10_rate_constant_per_s": {"rev-vdW-DF2": [12.5, 12.6, 12.7], "r²SCAN+rVV10": [12.3, 12.4, 12.6], "optB88-vdW": [12.4, 12.6, 12.7], "RPBE": [11.4, 11.7, 12.0], "range": [1.1, 0.9, 0.7], "range_without_RPBE": [0.2, 0.2, 0.1]}}, "from_the_gas": {"about": "Of an ideal gas that is trapped at every collision, and then either leaves or takes this step, on 15 sites a nm².", "collisions_per_site_and_s_at_10_Pa": [4600.0, 4100.0, 3800.0], "log10_chance_per_collision": {"rev-vdW-DF2": [0.0, 0.0, 0.0], "r²SCAN+rVV10": [0.0, 0.0, 0.0], "optB88-vdW": [0.0, 0.0, 0.0], "RPBE": [0.0, 0.0, 0.0], "range": [0.0, 0.0, 0.0], "range_without_RPBE": [0.0, 0.0, 0.0]}}}, "in_rev-vdW-DF2": {"apart": {"AlBr2I*": "Al to 4 Al and 1 Ti; Br to 1 Al (×2)", "AlBr2*": "Al to 4 Al and 1 Ti; Br to 1 Al (×2)", "I*": "I to 2 Al"}, "along_the_path": {"before": {"eV_against_the_top_on_the_structures_mesh": 0.0, "parting_Al1–I4_Å": 2.94, "bonded": "Al to 4 Al and 1 Ti; Br to 1 Al (×2); I to 1 Al"}, "top": {"eV_against_the_top_on_the_structures_mesh": 0.0, "parting_Al1–I4_Å": 2.94, "bonded": "Al to 4 Al and 1 Ti; Br to 1 Al (×2); I to 1 Al"}, "after": {"eV_against_the_top_on_the_structures_mesh": -0.07, "parting_Al1–I4_Å": 3.77, "bonded": "Al to 4 Al and 1 Ti; Br to 1 Al (×2); I to 2 Al"}}, "at_the_top": {"bonds_to_the_slab_Å": {"Al1–Ti(s)": [2.65], "Al1–Al(s)": [2.83, 2.9, 2.92, 3.03], "Br2–Al(s)": [2.8], "Br3–Al(s)": [2.66], "I4–Al(s)": [2.77]}, "own_bonds_Å": {"Al1–Br2": 2.43, "Al1–Br3": 2.48, "Al1–I4": 2.94}, "bader_charge_e": -1.25, "bader_charges_e": {"Al1": 0.99, "Br2": -0.78, "Br3": -0.79, "I4": -0.66}, "work_function_eV": {"clean": 4.3, "with_it": 4.66}, "d_band_centre_of_the_bonded_atoms_when_clean_eV": 1.23, "largest_move_of_a_slab_atom_Å": 0.1, "wavenumbers_cm-1": "15 24 35 56 71 83 89 99 120 173 299 310", "structure_Å": "Al1 0.00 0.00 1.38; Br2 -1.75 -1.09 2.67; Br3 0.78 1.97 2.68; I4 1.97 -1.77 2.67; Ti(s) -0.13 0.05 -1.26; Al(s) 1.26 2.26 0.08; Al(s) -1.55 -2.10 0.07; Al(s) -1.52 2.18 -0.06; Al(s) 1.24 -2.15 0.02"}}, "notes": ["No barrier was sought between the gas and its adsorbed state."], "run_times": ["a search for a fragment's poses with the learned potential PET-MAD (88 atoms): 342 s on 16 vCPUs (AMD EPYC).", "a search for a step's saddles with the learned potential PET-MAD (88 atoms): 862 s on 16 vCPUs (AMD EPYC).", "rev-vdW-DF2 search for a saddle and its ends in our DFT code, with the learned potential PET-MAD choosing the steps (88 atoms): 785 s on 16 vCPUs (Intel Xeon).", "rev-vdW-DF2 relaxation of a slab in our DFT code (84 atoms): 22 s on 16 vCPUs (AMD EPYC).", "rev-vdW-DF2 single point on a slab in our DFT code, with a search for lower electronic states, 3 runs (84 to 88 atoms): 16 to 228 s each on 16 vCPUs (AMD EPYC).", "r²SCAN+rVV10 single point on a slab in our DFT code, with a search for lower electronic states, 2 runs (84 to 88 atoms): 87 to 166 s each on 16 vCPUs (AMD EPYC, Intel Xeon).", "optB88-vdW single point on a slab in our DFT code, with a search for lower electronic states, 2 runs (84 to 88 atoms): 23 to 37 s each on 16 vCPUs (AMD EPYC).", "RPBE single point on a slab in our DFT code, with a search for lower electronic states, 2 runs (84 to 88 atoms): 21 to 39 s each on 16 vCPUs (AMD EPYC).", "searches for saddles and their ends with a learned potential, and not DFT (88 atoms): 17 s on one shared H100.", "rev-vdW-DF2 force constants of an adsorbate by finite differences in our DFT code (88 atoms): 351 s on 16 vCPUs (Intel Xeon)."]}